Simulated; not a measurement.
{"formula": "Au8Al3", "space_group": "R-3c", "property": "orbital make-up of the electronic states", "method": {"name": "r²SCAN, with Löwdin's projections of the states", "program": "our DFT code", "known_error": "In our tests on 61 crystals, our DFT code and VASP agreed within 0.05 eV on a centre and 1 point on a share nine times in ten, but another choice of orbitals often changes a share by 10 to 60% of itself, and typically moves a centre by 0.1 eV, or by 0.3 for an early metal's d and 0.7 for a metal's p."}, "notes": ["Our DFT code projects the states on free atoms' orbitals, made orthogonal by Löwdin's method, and our own script averages over energy, so counts and shares are approximate.", "A shell's centre is the mean energy of the middle 80% of its filled states, over all its element's atoms, and its marks are the means around their 10% and 90% points. Its count includes its share of the bonds, so a formally empty shell has one too.", "Energies are from the Fermi level, and states are counted down to −12 eV, or −17 for Al 3p. A shell may have gaps between its marks, so its centre is a mean and needn't be a level. Weight in a distant band can pull a mark far out, and the centre too.", "Densities of states are of both spins, and are converged to about 5%, except beside narrow peaks and in dips. Those at the Fermi level are averaged over about 0.1 eV, so beside a steep edge they take in its tail.", "These states are calculated without spin–orbit coupling, which would split Au 5d."], "caution": "Some of these results are doubtful; see the notes after them.", "values": {"filled_shells": {"Au 5d": {"electrons_per_atom": 9.7, "centre_eV": -5.17, "lower_mark_eV": -7.0, "upper_mark_eV": -3.3}, "Al 3p": {"electrons_per_atom": 2.6, "centre_eV": -4.51, "lower_mark_eV": -8.1, "upper_mark_eV": -0.8}}, "states_at_the_fermi_level_per_eV_per_atom": 0.17, "mean_states_per_eV_per_atom_in_ranges_from_the_fermi_level": {"−1.5 to 0 eV": 0.27, "−0.3 to 0 eV": 0.19, "0 to 0.3 eV": 0.18, "0 to 1.5 eV": 0.23}, "shares_at_the_fermi_level_percent": {"Al 3p": 34, "Au 5d": 22, "the rest": 43}, "states_at_the_fermi_level_per_eV_per_atom_of_its_element": {"Au 5d": 0.052, "Al 3p": 0.21}}, "structure": {"cell": {"a": 7.765, "c": 42.356}, "sites": [["Au", "12c", 0, 0, 0.0628], ["Au", "12c", 0, 0, 0.2175], ["Au", "36f", 0.0004, 0.2607, 0.1142], ["Au", "36f", 0.0003, 0.3534, 0.8503], ["Al", "6b", 0, 0, 0], ["Al", "12c", 0, 0, 0.1563], ["Al", "18e", 0.3167, 0, 0.25]], "relaxed_in": "r²SCAN", "starting_structure": "a calculated one from the Materials Project"}, "ground_state": {"method": "r²SCAN", "program": "our DFT code", "energy_above_hull_meV_per_atom": 0, "magnetic_order": "none"}, "notes_on_the_results": {"notes": ["Within 1.5 eV of the Fermi level the density of states, per eV and atom and averaged over about 0.1 eV, is highest (0.33) at −1.35 eV. Within 1.5 eV of the Fermi level it is lowest (0.16) at −0.05 eV.", "The rest of the states lies in shells that aren't named, such as most elements' outer s, or in no orbital, as between the atoms. At the Fermi level it is so large that the named shells are a poor description. Most metals' empty p shells aren't projected on, so their neighbours' counts and shares take in part of that weight."]}, "run_times": {"this_property": ["Our DFT code, r²SCAN single point with density of states (44 atoms, 6×6×6 k-mesh, 10×10×10 k-mesh for the density of states): 6.6 min on 16 vCPUs (AMD EPYC)."]}}